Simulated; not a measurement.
{"formula": "RbAc2PaS6", "space_group": "R3", "property": "effective masses", "method": {"name": "r²SCAN+rVV10 without spin–orbit coupling or phonons, as the bare bands' conductivity masses, averaged over each edge's carriers at 300 K", "program": "The DFT code and BoltzTraP2 26.3.1"}, "notes": ["A carrier's mass is the harmonic mean over directions.", "The distance to the next band is the least at one k-point, among the states within 0.1 eV of the edge.", "A density-of-states mass gives the effective density of states at 300 K, and can lie under the conductivity mass where a band isn't parabolic.", "Values are capped at 50 mₑ. A heavier mass is only rough, and the interpolation's noise can make it far too light.", "In reality an actinide's 5f bands are much changed by spin–orbit coupling and by correlation, which are left out, so the figures for any edge that is made of them are only a rough guide.", "Coordinates of k are in the reciprocal axes of the conventional cell.", "The remaining notes are on the crystal's structure and ground state.", "Few compounds of Pa have been made, so a missing competing phase is likelier than usual.", "The gap in r²SCAN+rVV10 is typically 20 to 30% too narrow, by our tests.", "With spin–orbit coupling a gap in r²SCAN+rVV10 is usually too narrow, so it needn't be nearer the real one than the gap without."], "caution": "Some of these results are doubtful; see the notes after them.", "values": {"electron_mass_mₑ": "over 50", "electron_masses_by_direction_mₑ": {"in the ab plane": "over 50", "along c": "over 50"}, "electron_density_of_states_mass_mₑ": 31, "effective_density_of_conduction_states_at_300_K_per_cm3": 4.3e+21, "conduction_bottom_at": "zone-boundary point k = (0.5, 0, 0.5)", "distance_to_the_next_conduction_band_eV": 0.18, "hole_mass_mₑ": 4.0, "hole_masses_by_direction_mₑ": {"in the ab plane": 3.9, "along c": 4.1}, "hole_density_of_states_mass_mₑ": 3.4, "effective_density_of_valence_states_at_300_K_per_cm3": 1.6e+20, "valence_top_at": "zone-boundary point k = (0, 0, 1.5)", "distance_to_the_next_valence_band_eV": 0.11}, "structure": {"cell": {"a": 7.492, "c": 19.459}, "sites": [["Rb", "3a", 0, 0, 0], ["Ac", "3a", 0, 0, 0.2158], ["Ac", "3a", 0, 0, 0.7349], ["Pa", "3a", 0, 0, 0.5305], ["S", "9b", 0.041, 0.3481, 0.1269], ["S", "9b", 0.0914, 0.7119, 0.2861]], "relaxed_in": "r²SCAN+rVV10", "starting_structure": "a calculated one from the Alexandria database"}, "ground_state": {"method": "r²SCAN+rVV10", "program": "dft", "energy_above_hull_meV_per_atom": 84, "magnetic_order": "none"}, "notes_on_the_results": {"notes": ["Electrons, whose edge lies at the zone-boundary point k = (0.5, 0, 0.5): 470 mₑ in the ab plane and 350 along c, with a harmonic mean of 420. Their density-of-states mass, with all bands and valleys, is 31.0 mₑ. At the edge's own wavevector, the next band lies 0.25 eV higher. Among the states within 0.1 eV of the edge, that vertical distance falls to about 0.18 eV.", "HSE06 puts the conduction bottom near k = (0.33, 0, 1.33), so the electrons' masses may differ from these."], "on_the_method": {"known_error": "We have no test on bands as narrow as its electrons' and holes', whose masses depend strongly on the functional, and whose real carriers often hop as small polarons."}}, "run_times": {"this_property": ["r²SCAN+rVV10 single point with band energies, 2 runs (10 atoms, 3×3×3 k-mesh): 38 s (bands at 3 k-points) and 93 s (bands at 40 k-points) on 4 vCPUs (Intel Xeon).", "r²SCAN+rVV10 single point with band energies, 3 runs (10 atoms, 3×3×3 k-mesh): from 62 s (bands at 231 k-points) to 84 s (bands at 320 k-points) on 16 vCPUs (Intel Xeon), summing to 3.6 min.", "BoltzTraP2, band interpolation and Boltzmann transport (10 atoms, 10 bands, 234 irreducible k-points): 6 s on 4 vCPUs (AMD EPYC).", "Together these used 67 vCPU-minutes."]}}